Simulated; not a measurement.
{"fragment": "H", "formula": "H", "covered_by": "CH3*, 10 in the cell, or 8.6 a nm²", "face": "Al₃Sc(111)", "about": "Part of a network of reactions for the thermal atomic layer deposition of Al3Sc on itself. The slab was cut from the crystal at rev-vdW-DF2's lattice (a = 4.094 Å), and is 7.3 Å thick, with its lowest 50% of atoms held and Al and Sc outermost. In rev-vdW-DF2 it had the lowest surface energy of 9 endings of 5 low-index faces that aren't polar, each in its smallest cell, at chemical potentials midway between those of the film's equilibria with its two neighbouring solids. In rev-vdW-DF2's tests of this slab with Cl, CO and an adatom, a finer k-mesh than the energies' moved an energy of adsorption by up to 0.03 eV (2.3%), a wider cell (where the site was the same) by 0.04 eV (2.8%), and more held layers by 0.11 eV (7.6%), where the percentages are of those energies' mean size.", "method": "Plane-wave PAW DFT in our DFT code. rev-vdW-DF2 made the structures and vibrations, from starts that learned potentials proposed, and r²SCAN+rVV10, optB88-vdW and RPBE are single points on those structures. optB88-vdW is close kin to rev-vdW-DF2, so their agreement shows little. RPBE has no dispersion, so it binds large fragments too weakly, to the slab and to each other. A star marks what is adsorbed. Energies are electronic, with no zero-point energy unless they say so. PET-MAD ran with D3 dispersion. The slab is Al48Sc16, with its lowest 32 atoms held, in a cell of 1.16 nm² by 22.5 Å, with a dipole correction. Its k-mesh is 2×2 shifted for structures and 3×3 shifted for energies, which are extrapolated from a Gaussian smearing of 0.2 eV. Each energy had a search for lower electronic states. rev-vdW-DF2's also tested for a magnet, and the other methods have spin only where it found one. In a bond or a structure the slab's atoms are marked (s) and the layer's (l), and z is from the slab's highest atom under the layer alone. Atoms count as bonded within 1.22 times the sum of their covalent radii plus 0.1 Å, and hollows of different stacking aren't told apart. Wavenumbers are with the slab held still, so by the reduced mass the stretch of a bond to one of its atoms is too low, by up to about half where that atom is much the lighter. The layer is held still too, so the stretch of a heavy atom's bond to one of its light atoms can be several times too low. The layer's copies are spectators, and whatever the equation names is added to them. Every structure has that same count, which stay whole on the slab but are arranged anew, and its energy is taken against the layer alone, as its own search arranged it, which needn't be the lowest way. What is added can squeeze the spectators into the rest of a small cell, which can cost more than on a wide face at this coverage. Only a metal atom that is added, bare or in a complex, may bond to spectators, and not if one of its ligands is their like. Any other bond to one counts as another species, and so as another step. Whether such a layer would form, or last at a process's temperature, isn't tested here.", "the_layer_alone_in_rev-vdW-DF2": {"copies_by_their_bonds": {"C to 1 Al and 1 Sc": 10}}, "known_errors": ["Against 9 binding energies of H, O and small molecules on Ru, Rh and Ir, derived from measurements, the mean absolute error was 0.33 eV (29% of the mean size) in rev-vdW-DF2, 0.49 (43%) in r²SCAN+rVV10, 0.33 (29%) in optB88-vdW and 0.29 (25%) in RPBE. In rev-vdW-DF2, all of them were too strong. RPBE's error is mostly that of NH₃ and two alkanes, which it binds too weakly or not at all. In rev-vdW-DF2, 7 differences between them of over 0.2 eV (0.61 on average) were 25% off, and 100% had the right sign. So rev-vdW-DF2 missed our pass mark (0.2 eV and 25%, with differences under 50% off and 85% right in sign). Trends between faces are barely tested. No measured case had a halogen, a precursor or a large ligand, or was on Mo or a compound.", "That check is of clean faces. Among spectators only two values were checked, water's binding among O on Ru and CO's barrier to burning among O on Rh (with 0.44 of a layer, against the measured 0.5), and the mean absolute error was 0.18 eV (20% of the mean size) in rev-vdW-DF2, 0.33 (37%) in r²SCAN+rVV10, 0.18 (21%) in optB88-vdW and 0.27 (30%) in RPBE. These are too few for a pass.", "A lower arrangement may exist. A fragment that is no step's reactant has seldom had such a start.", "Of 161 random states and tops on covered faces, a search twice as long from another seed found one lower by over 0.1 eV for 29 (18%), by 1.12 eV at most, and only a higher one for 25. It found one for 1 of the 2 that had none.", "In 14 random cases with no spin in the narrower cells, VASP's r²SCAN+rVV10 gave the saddles' heights over their two ends within 0.008 eV of this program's on average (1.0% of their mean size), and 0.04 eV at worst."], "search": "The learned potential PET-MAD relaxed 64 starts, and then 32 changes to the lowest. Some were set aside, as a spectator broke up (4 starts); a spectator rose out of contact with the slab (2 starts). Another learned potential relaxed the lowest again. DFT relaxed 3 of the proposed structures.", "reaction": "0.5 H2(g) → H*", "its_energy_eV": {"covered": {"rev-vdW-DF2": -0.3, "r²SCAN+rVV10": -0.3, "optB88-vdW": -0.37, "RPBE": -0.28, "range": "0.09 eV, 29% of their mean size (0.07 eV without RPBE)", "signs": "agree"}, "clean": {"rev-vdW-DF2": -0.43, "r²SCAN+rVV10": -0.51, "optB88-vdW": -0.43, "RPBE": -0.3}}, "rise_from_the_clean_face_eV": {"rev-vdW-DF2": 0.13, "r²SCAN+rVV10": 0.2, "optB88-vdW": 0.07, "RPBE": 0.02, "range": "0.18 eV, 171% of their mean size (0.13 eV without RPBE)", "signs": "too near zero to tell"}, "in_rev-vdW-DF2": {"bonded": "H to 1 Al and 1 Sc", "bonded_on_the_clean_face": "H to 2 Al and 1 Sc", "bonds_to_the_slab_Å": {"H1–Al(s)": [1.72], "H1–Sc(s)": [2.0]}, "bader_charge_e": -0.77, "work_function_eV": {"the_layer_alone": 3.47, "with_it": 3.52}, "wavenumbers_cm-1": "537 1068 1344", "to_the_nearest_spectators_Å": ["H1–H(l) 2.20", "H1–H(l) 2.22", "H1–H(l) 2.59"], "structure_Å": "H1 0.00 0.00 0.81; Sc(s) -1.39 -1.15 -0.06; Al(s) 0.07 1.27 -0.36; H(l) -0.68 -1.71 2.01; H(l) 1.46 -0.69 2.34; H(l) 1.61 1.44 2.24"}, "run_times": ["a search for a fragment's layers with the learned potential PET-MAD (128 atoms): 4,426 s on 16 vCPUs (AMD EPYC).", "anneals by molecular dynamics, and relaxations with a learned potential, and not DFT (104 atoms): 67 s on one shared H100.", "relaxations with a learned potential, and not DFT, 2 runs (104 to 105 atoms): 1 s each on one shared H100.", "rev-vdW-DF2 relaxation of a slab in our DFT code, 8 runs (104 to 105 atoms): 49 to 106 s each on 16 vCPUs (AMD EPYC, Intel Xeon).", "rev-vdW-DF2 single point on a slab in our DFT code, with a search for lower electronic states, 4 runs (104 to 105 atoms): 23 to 230 s each on 16 vCPUs (AMD EPYC, Intel Xeon).", "a search for a fragment's poses with the learned potential PET-MAD (65 atoms): 67 s on 16 vCPUs (AMD EPYC).", "a search for a fragment's poses among spectators with the learned potential PET-MAD (105 atoms): 446 s on 16 vCPUs (AMD EPYC).", "r²SCAN+rVV10 single point on a slab in our DFT code, with a search for lower electronic states, 2 runs (104 to 105 atoms): 186 to 204 s each on 16 vCPUs (Intel Xeon).", "optB88-vdW single point on a slab in our DFT code, with a search for lower electronic states, 2 runs (104 to 105 atoms): 23 to 29 s each on 16 vCPUs (AMD EPYC).", "RPBE single point on a slab in our DFT code, with a search for lower electronic states, 2 runs (104 to 105 atoms): 25 to 32 s each on 16 vCPUs (AMD EPYC, Intel Xeon).", "rev-vdW-DF2 force constants of an adsorbate by finite differences in our DFT code (105 atoms): 109 s on 16 vCPUs (Intel Xeon)."]}